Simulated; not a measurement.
{"formula": "Pt4GaSi3", "space_group": "Pm", "property": "relaxed structure and formation energy", "method": {"name": "r²SCAN", "program": "our DFT code", "known_error": "On alloys and other crystals with few anions or none in our tests, it missed measured formation enthalpies by 0.05 eV per atom and volumes by 1.5% on average. Its competing phases and elements may have used any of our builds. Put on one zero, their energies agreed within 0.13 meV per atom in nine of ten, but about one magnetic run in fifty ended in another state."}, "notes": ["A learned potential took the relaxation's first steps, and DFT finished it. No distortion of lower symmetry was looked for, except any that an order of spins or orbitals brings, so the crystal may be unstable against one.", "The values with spin–orbit coupling rest on a further run, with no atom moved. All the others leave it out. In our tests on six compounds, our DFT code and VASP differed by 0.01 eV per atom on average in the coupling's effect on the formation energy.", "The hull is built from a list of measured and predicted phases of these elements, in the same method. Most of those were relaxed by a learned potential and then loosely by DFT, which in a few left the potential's cell as it was.", "In our tests the cohesive energies of 22 transition metals missed by 0.4 eV per atom on average, and a compound carries its elements' errors in proportion.", "The states at the Fermi level are averaged over about 0.1 eV.", "A label such as Pt1 counts that element's sites, in the structure's order.", "The formation energy is relative to fcc Pt, α-Ga and diamond Si.", "Our list of phases has no other structure of this formula, so none was compared."], "values": {"formation_energy_eV_per_atom": -0.737, "energy_above_hull_meV_per_atom": 0, "cohesive_energy_eV_per_atom": 5.68, "band_gap_eV": 0.0, "states_at_fermi_level_per_eV_per_atom": 0.2, "unenhanced_sommerfeld_coefficient_mJ_per_K2_per_mol_of_atoms": 0.48, "density_g_per_cm3": 12.74, "volume_Å3_per_atom": 15.22, "magnetic_order": "none", "formation_energy_with_spin_orbit_eV_per_atom": -0.711, "band_gap_with_spin_orbit_eV": 0.0, "states_at_fermi_level_with_spin_orbit_per_eV_per_atom": 0.21, "dimensions_of_bonding": 3, "is_polar": true, "nearest_neighbours_Å": {"Pt–Si": 2.39, "Pt–Ga": 2.52}, "neighbours": {"Pt1 and Pt2": "5 Si at 2.42 to 2.68 Å, 1 Ga at 2.52 to 2.59 Å and 4 Pt at 2.83 to 3.03 Å", "Pt3": "4 Si (1 at 2.39, 1 at 2.57 and 2 at 2.58 Å), 2 Ga at 2.52 Å and 4 Pt (1 at 2.82, 2 at 2.90 and 1 at 2.98 Å)", "Pt4": "4 Si (1 at 2.42, 2 at 2.44 and 1 at 2.57 Å), 2 Ga at 2.64 Å and 4 Pt (1 at 2.82, 1 at 2.98 and 2 at 3.03 Å)", "Ga": "6 Pt (3 at 2.52, 1 at 2.59 and 2 at 2.64 Å) and 2 Si at 2.86 Å", "Si1": "6 Pt at 2.42 to 2.58 Å and 2 Si at 2.89 Å", "Si2": "6 Pt at 2.42 to 2.68 Å and 2 Ga at 2.86 Å", "Si3": "6 Pt at 2.39 to 2.65 Å and 2 Si at 2.89 Å"}, "shortest_distances_of_other_pairs_Å": {"Ga–Ga": 3.59}, "lowest_mixture_of_other_formulas": [{"formula": "PtSi", "space_group": "Pnma", "share_of_atoms": 0.5, "formation_energy_eV_per_atom": -0.69, "structure_is_from": "the Materials Project"}, {"formula": "Pt2GaSi", "space_group": "P2_1/m", "share_of_atoms": 0.5, "formation_energy_eV_per_atom": -0.754, "structure_is_by_analogy": true}], "energy_above_that_mixture_meV_per_atom": -16}, "structure": {"cell": {"a": 5.606, "b": 3.587, "c": 6.056, "beta": 90.25}, "sites": [["Pt", "1a", 0, 0, 0], ["Pt", "1a", 0.493, 0, 0.9038], ["Pt", "1b", -0.0026, 0.5, 0.3766], ["Pt", "1b", 0.4831, 0.5, 0.5012], ["Ga", "1a", 0.8085, 0, 0.6094], ["Si", "1a", 0.3107, 0, 0.2795], ["Si", "1b", 0.1667, 0.5, 0.7717], ["Si", "1b", 0.6752, 0.5, 0.1169]], "relaxed_in": "r²SCAN", "before_relaxation": {"source": "a guess, made by putting other elements into another crystal's structure, and relaxing or resizing it with learned potentials", "space_group": "Pm", "cell": {"a": 5.654, "b": 3.569, "c": 6.08, "beta": 90.06}, "sites": [["Pt", "1a", 0, 0, 0], ["Pt", "1a", 0.4929, 0, 0.9017], ["Pt", "1b", 0.0011, 0.5, 0.3738], ["Pt", "1b", 0.4856, 0.5, 0.4986], ["Ga", "1a", 0.8113, 0, 0.6086], ["Si", "1a", 0.3133, 0, 0.2748], ["Si", "1b", 0.1699, 0.5, 0.7694], ["Si", "1b", 0.6767, 0.5, 0.1177]]}}, "notes_on_the_results": {"notes": ["The relaxed crystal is itself among the listed phases, one built by analogy with a form of Pt₄GeSi₃.", "No lower state came from starting with parallel spins."]}, "run_times": {"relaxation_and_ground_state": ["The learned potential PET-MAD, first guess at the structure, which DFT may not use (8 atoms): 13 s on 4 vCPUs (AMD EPYC).", "Our DFT code, r²SCAN single point, 4 runs (8 atoms): from 14 s (72 k-points, spin-polarised) to 23 s (280 k-points, spin-polarised, light settings) on 4 vCPUs (AMD EPYC), summing to 74 s.", "Our DFT code, r²SCAN single point (8 atoms, 672 k-points): 12 s on 16 vCPUs (AMD EPYC).", "Our DFT code, r²SCAN relaxation, 2 runs (8 atoms, 6 steps): 15 s (288 k-points) and 20 s (672 k-points) on 16 vCPUs (AMD EPYC).", "Our DFT code, r²SCAN single point with band energies (8 atoms, 400 k-points, bands at 486 k-points): 14 s on 16 vCPUs (AMD EPYC).", "Our DFT code, r²SCAN single point with density of states (8 atoms, 160 k-points, 1,280-point k-mesh for the density of states): 11 s on 16 vCPUs (AMD EPYC).", "Our DFT code, r²SCAN+SOC single point with density of states (8 atoms, 160 k-points, 1,280-point k-mesh for the density of states): 37 s on 16 vCPUs (AMD EPYC).", "Together these used 35 vCPU-minutes."]}}